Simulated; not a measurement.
{"formula": "BaCuB2O5", "space_group": "C2", "property": "the electronic and static permittivities, Born charges and optical vibrations at Γ", "method": {"name": "the dielectric response, starting from the crystal as relaxed in r²SCAN", "program": "our DFT code", "run_in": "r²SCAN, with HSE06's ε∞", "as_run": ["Our DFT code calculated the vibrations at Γ and the Born charges in r²SCAN, from the forces and the Berry phases with atoms moved, for the relaxed crystal, in its magnetic order. Perturbation theory here doesn't take that functional with spin, so the electronic permittivity is HSE06's, on the same structure. In our tests HSE06's electronic permittivity was 5% below the measured one in MnO, and 7 to 25% below PBEsol+U's in four oxides."], "by_quantity": ["birefringence: HSE06, on the structure from r²SCAN, of the electrons alone, at long wavelengths; in size", "electronic permittivity: HSE06, on the structure from r²SCAN", "refractive index: HSE06, on the structure from r²SCAN, of the electrons alone, at long wavelengths"], "in_general": "Perturbation theory gives the electronic permittivity and, except in most magnets, the Born charges. Where it can't take the ground state's functional, another stands in. Harmonic vibrations give the ions' part. Against measurements, r²SCAN's electronic permittivity was typically 5% off (HSE06's 2%), at worst 31% high or 66% low, and the top frequency 3%. Across 120 crystals, r²SCAN's static permittivity was typically 4% off below 20, and 21% above. Our DFT code gives the electrons' response and force constants. A repeat uses VASP. Our own scripts take slopes where runs give only forces or Berry phases, impose symmetry and sum rules, find the modes, and apply Gonze and Lee's formulas."}, "notes": ["Our DFT code calculated the vibrations at Γ and the Born charges in r²SCAN, from the forces and the Berry phases with atoms moved, for the relaxed crystal, in its magnetic order. Perturbation theory here doesn't take that functional with spin, so the electronic permittivity is HSE06's, on the same structure. In our tests HSE06's electronic permittivity was 5% below the measured one in MnO, and 7 to 25% below PBEsol+U's in four oxides."], "values": {"electronic_permittivity": "2.93 (in HSE06, on the structure from r²SCAN)", "static_permittivity": 7.5, "refractive_index": "1.712 (in HSE06, on the structure from r²SCAN)", "birefringence": "0.18 (in HSE06, on the structure from r²SCAN)", "lowest_optical_vibration_at_Γ_in_cm⁻¹": "96 (in r²SCAN)", "highest_vibration_at_Γ_without_the_longitudinal_shift_in_cm⁻¹": "1354 (in r²SCAN)", "highest_vibration_at_Γ_with_the_longitudinal_shift_in_cm⁻¹": 1481}, "structure": {"cell": {"a": 6.47, "b": 9.159, "c": 4.02, "beta": 96.25}, "sites": [["Ba", "2a", 0, 0, 0], ["Cu", "2b", 0, 0.5893, 0.5], ["B", "4c", 0.1795, 0.3043, 0.405], ["O", "2b", 0, 0.2343, 0.5], ["O", "4c", 0.1867, 0.7243, 0.7559], ["O", "4c", 0.2157, 0.4482, 0.4708]], "relaxed_in": "r²SCAN", "starting_structure": "a measured one from the Crystallography Open Database"}, "notes_on_the_results": {"notes": ["Electronic permittivity ε∞, with the ions held: 3.18 along b, and from 2.57 to 3.03 in the plane of a and c, with a mean of 2.93. Well below the gap and above the vibrations, the mean gives a refractive index of 1.712, and the birefringence is 0.180.", "Born charges in e, as means over directions: Ba +2.68 (principal values +2.47, +2.64 and +2.92), Cu +1.83 (principal values +0.86, +2.30 and +2.34), B +2.13 (principal values +0.47, +2.64 and +3.28), O1 −1.70 (principal values −2.78, −1.59 and −0.74), O2 −1.81 (principal values −2.84, −1.41 and −1.19), O3 −1.72 (principal values −2.51, −1.55 and −1.10).", "Static permittivity, with the ions free and the cell held: 8.94 along b, and from 6.22 to 7.43 in the plane of a and c, with a mean of 7.53. Of the 4.60 that the ions add to the mean, 1.11 comes from the vibration at 96 cm⁻¹ (kinetic energy 53% Ba, 24% Cu and 19% O), 0.56 from that at 131 cm⁻¹ (37% Ba, 30% O and 28% Cu) and 0.44 from that at 103 cm⁻¹ (48% Cu and 44% Ba). The polar vibrations' mean frequency, weighted by what each adds and taken over inverse squares, is 139 cm⁻¹.", "Optical vibrations at Γ, without the longitudinal shift, run from 96 to 1354 cm⁻¹, and number 24. The lowest one's kinetic energy is 53% Ba, 24% Cu and 19% O, and the highest one's 75% B and 25% O. With the field that a long polar wave brings, the highest frequency in any direction is 1481 cm⁻¹.", "For comparison, the crystal was relaxed again and calculated wholly in PBEsol, with a U of 7 eV on Cu. Its volume there is 1.2% smaller. That gives a mean electronic permittivity of 3.47 and a static one of 8.57, with the lowest vibration at 90 cm⁻¹."]}, "run_times": {"this_calculation": ["Our DFT code, r²SCAN finite-difference Γ-point phonons with their ground state (9 atoms, 120 k-points, spin-polarised): 4.2 min on 16 vCPUs (AMD EPYC).", "Our DFT code, r²SCAN single point with Berry-phase polarisation (9 atoms, 175 k-points, spin-polarised): 34 s on 4 vCPUs (AMD EPYC).", "Our DFT code, r²SCAN single point with Berry-phase polarisation, 27 runs (9 atoms, 175 k-points, spin-polarised): 15 to 61 s each on 16 vCPUs, summing to 13 min.", "Our DFT code, HSE06 single point (9 atoms, 45 k-points, spin-polarised): 60 s on 16 vCPUs (AMD EPYC).", "Our DFT code, HSE06 DFPT permittivity and Born charges with their ground state (9 atoms, 45 k-points, 128-point k-mesh for the field's response in a reduced basis, 224-point k-mesh for the sum of the electric susceptibility, 3×3×3 k-mesh for the exact exchange in that response, spin-polarised): 1.8 h on 32 vCPUs (AMD EPYC).", "Our DFT code, PBEsol+U single point, 5 runs (9 atoms, spin-polarised): from 8 s (40 k-points, light settings) to 57 s (324 k-points) on 4 vCPUs (Intel Xeon), summing to 2.1 min.", "Our DFT code, PBEsol+U search for the lowest filling of the orbitals, 2 runs (9 atoms, 24 k-points, spin-polarised, light settings): 7 to 9 s each on 4 vCPUs (Intel Xeon).", "Our DFT code, PBEsol+U relaxation (9 atoms, 80 k-points, spin-polarised, 8 steps): 2.0 min on 4 vCPUs (Intel Xeon).", "Our DFT code, PBEsol+U single point with band energies (9 atoms, 324 k-points, bands at 174 k-points, spin-polarised): 22 s on 16 vCPUs (Intel Xeon).", "Our DFT code, PBEsol+U single point with band energies, 2 runs (9 atoms, 324 k-points, spin-polarised): 58 s (bands at 10 k-points) and 70 s (bands at 36 k-points) on 4 vCPUs (Intel Xeon).", "Our DFT code, PBEsol+U DFPT Γ-point phonons, permittivity and Born charges with their ground state (9 atoms, 120 k-points, 480-point k-mesh for the field's response in a reduced basis, 800-point k-mesh for the sum of the electric susceptibility, spin-polarised): 2.5 min on 16 vCPUs (AMD EPYC).", "Together these used 65 vCPU-hours."]}}